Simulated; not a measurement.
{"formula": "NpP2BrO8", "space_group": "P-1", "property": "effective masses", "method": {"name": "r²SCAN without spin–orbit coupling or phonons, as the bare bands' conductivity masses, averaged over each edge's carriers at 300 K", "program": "The DFT code and BoltzTraP2 26.3.1"}, "notes": ["A carrier's mass is the harmonic mean over directions.", "The distance to the next band is the least at one k-point, among the states within 0.1 eV of the edge.", "A density-of-states mass is that of one band with both spins which would hold as many carriers.", "The moments are held in their order, which a real crystal may have lost at 300 K. Another order, even of nearly the same energy, can halve or double a heavy mass.", "Values are capped at 50 mₑ. A heavier mass is only rough, and the interpolation's noise can make it far too light.", "In reality an actinide's 5f bands are much changed by spin–orbit coupling and by correlation, which are left out, so the figures for any edge that is made of them are only a rough guide.", "Coordinates of k are in the reciprocal axes of the conventional cell.", "The remaining notes are on the crystal's structure and ground state.", "A partly filled 5f shell has several states in r²SCAN, and a calculation can end in one that is up to 0.1 eV per atom above the lowest, with another gap and another ranking of the magnetic orders. An order of the 5f electrons can distort a crystal far more here than it really does: in our tests it strained a cubic one by 3.5%.", "The ground state's moments on neptunium are the spins alone, without the orbital moments that spin–orbit coupling brings. The real moments on neptunium, and their order, may be quite different, or they may vanish.", "r²SCAN puts the filled 5f levels of neptunium too high and the empty ones too low, so the real gap may be much wider than r²SCAN's, as it was by 1.5 to 2 eV in our tests of three dioxides.", "r²SCAN can choose the wrong magnetic order, or give one to a crystal that really has none."], "caution": "Some of these results are doubtful; see the notes after them.", "structure": {"cell": {"a": 5.457, "b": 5.48, "c": 7.652, "alpha": 82.47, "beta": 89.19, "gamma": 61.42}, "sites": [["Np", "1a", 0, 0, 0], ["P", "2i", 0.3233, 0.3988, 0.7767], ["Br", "1f", 0.5, 0, 0.5], ["O", "2i", 0.1567, 0.7041, 0.8118], ["O", "2i", 0.2144, 0.2206, 0.8914], ["O", "2i", 0.2984, 0.3904, 0.5809], ["O", "2i", 0.3658, 0.7176, 0.1587]], "relaxed_in": "r²SCAN", "starting_structure": "a calculated one from the Alexandria database"}, "values": {"electron_mass_mₑ": 3.9, "electron_masses_by_direction_mₑ": {"at 9° from a": 1.7, "at 12° from the normal to the ac plane": 5.1, "normal to the ab plane": "over 50"}, "electron_density_of_states_mass_mₑ": 3.6, "effective_density_of_conduction_states_at_300_K_per_cm3": 1.7e+20, "conduction_bottom_at": "zone-boundary point k = (0.5, 0, 0)", "distance_to_the_next_conduction_band_of_its_spin_eV": 0.06, "distance_to_the_conduction_bottom_of_the_other_spin_eV": 0.72, "hole_mass_mₑ": 7.9, "hole_masses_by_direction_mₑ": {"at 17° from a": 4.6, "at 3° from [011]": 6.9, "at 26° from the normal to the ac plane": "over 50"}, "hole_density_of_states_mass_mₑ": 6.6, "effective_density_of_valence_states_at_300_K_per_cm3": 4.2e+20, "valence_top_at": "zone-boundary point k = (0, 0.5, 0)", "distance_to_the_next_valence_band_of_its_spin_eV": 0.27, "distance_to_the_valence_top_of_the_other_spin_eV": 0.07}, "ground_state": {"method": "r²SCAN", "program": "dft", "energy_above_hull_meV_per_atom": 67, "magnetic_order": "ferromagnetic", "kind_of_order_is_decided_in_this_method": false}, "notes_on_the_results": {"notes": ["Electrons, whose edge lies at the zone-boundary point k = (0.5, 0, 0): 1.73 mₑ at 9° from a, 5.08 at 12° from the normal to the ac plane and 750 normal to the ab plane, with a harmonic mean of 3.87. Their density-of-states mass, that of one band with both spins which would hold as many carriers as all their valleys do, is 3.58 mₑ. At the edge's own wavevector, the next band of its spin lies 0.15 eV higher. Among the states within 0.1 eV of the edge, that vertical distance falls to about 0.06 eV. The other spin's edge lies about 0.72 eV higher.", "Holes, whose edge lies at the zone-boundary point k = (0, 0.5, 0): 4.62 mₑ at 17° from a, 6.89 at 3° from [011] and 58 at 26° from the normal to the ac plane, with a harmonic mean of 7.92. Their density-of-states mass, that of one band with both spins which would hold as many carriers as all their valleys do, is 6.59 mₑ. At the edge's own wavevector, the next band of its spin lies 0.48 eV lower. Among the states within 0.1 eV of the edge, that vertical distance falls to about 0.27 eV. The other spin's edge lies about 0.07 eV lower.", "HSE06 puts the conduction bottom at zone-boundary point k = (0.5, 0, −0.5), so the electrons' masses may differ from these.", "HSE06 puts the valence top at zone-boundary point k = (0, 0, 0.5), so the holes' masses may differ from these.", "The gap of these bands, 0.58 eV, is well under HSE06's, 1.76, so their edges may be other states than the real ones, or have other shapes.", "The remaining notes are on the crystal's structure and ground state.", "The crystal's relaxation began in space group C2/m with 12 atoms in the primitive cell, and didn't keep that symmetry.", "The magnetic order is undecided, since an order that lay near or below parallel spins in rougher runs has no final run on this structure."], "on_the_method": {"known_error": "We have no test on magnets or on bands as narrow as its electrons' and holes', whose masses depend strongly on the functional, and whose real carriers often hop as small polarons."}}, "run_times": {"this_property": ["r²SCAN single point with band energies, 5 runs (12 atoms, 224 k-points, spin-polarised): from 66 s (bands at 320 k-points) to 3.0 min (bands at 304 k-points) on 16 vCPUs, summing to 10 min.", "BoltzTraP2, band interpolation and Boltzmann transport (12 atoms, 6 bands, 446 irreducible k-points): 11 s on 4 vCPUs (AMD EPYC).", "Together these used 2.8 vCPU-hours."]}}